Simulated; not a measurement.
{"series": "dissociative adsorption, as the site changes (reaction: Si₃H₈(g) → Si₂H₅* + SiH₃*; crystal: Si; face: (001)-2×1 with rebonded SB steps; cover of the other sites: H)", "what_changes": "the site", "about": "These values are gathered from the members' own records, and the series may have further members that aren't given here. A pair of members is compared in the methods that have both. The methods disagree on it if two put it in opposite orders, each by more than any stated margin, and it's otherwise too close to tell if one is within that margin. Signs are counted likewise. A percentage is null where the mean size is within the margin. Agreement between methods doesn't show that they're right.", "quantities": [{"quantity": "the barrier from the lowest earlier minimum on the surface to the saddle, in eV", "methods_and_checks": [{"for": ["at the two atoms of the upper terrace's last dimer (bare Si and bare Si)"], "about": "Plane-wave PAW DFT on slabs in the DFT code, with no zero-point terms. A learned potential proposed the structures, r²SCAN+rVV10 converged them, and any other method is a single point on those. This sort of step missed our check against measurements. Against 3 measured activation energies of hydrides' and HCl's sticking on Si(001) and Ge(001), with zero-point terms added and the lowest of our mechanisms for each, r²SCAN+rVV10 was off by 0.33 eV on average (98% of their mean size), and too low in each. On the same structures the error was 0.26 eV (77%) in HSE06-D3(BJ), 0.21 eV (62%) in rev-vdW-DF2, 0.19 eV (57%) in RPBE. An apparent activation energy of sticking is only a rough measure of the saddle's energy from the gas. RPBE has no dispersion term, so can put a state that dispersion binds, as it does a large adsorbed molecule, far too high. The methods' agreement is therefore also counted without it. A value “on a cluster” is a hybrid's on the slab, corrected to the named method on a cluster that is cut from it, and so isn't independent of that hybrid's."}, {"for": ["at two neighbouring rebonded atoms at a step's foot (bare Si and bare Si)"], "about": "Plane-wave PAW DFT on slabs in the DFT code, with no zero-point terms. A learned potential proposed the structures, r²SCAN+rVV10 converged them, and any other method is a single point on those. This sort of step missed our check against measurements. Against 3 measured activation energies of hydrides' and HCl's sticking on Si(001) and Ge(001), with zero-point terms added and the lowest of our mechanisms for each, r²SCAN+rVV10 was off by 0.33 eV on average (98% of their mean size), and too low in each. On the same structures the error was 0.26 eV (77%) in HSE06-D3(BJ), 0.21 eV (62%) in rev-vdW-DF2, 0.19 eV (57%) in RPBE. An apparent activation energy of sticking is only a rough measure of the saddle's energy from the gas. RPBE has no dispersion term, so can put a state that dispersion binds, as it does a large adsorbed molecule, far too high. The methods' agreement is therefore also counted without it."}], "members": [{"member": "at the two atoms of the upper terrace's last dimer (bare Si and bare Si)", "r²SCAN+rVV10": 0.48, "HSE06-D3(BJ)": 0.55, "rev-vdW-DF2": 0.53, "RPBE": 0.27}, {"member": "at two neighbouring rebonded atoms at a step's foot (bare Si and bare Si)", "note": "Its own record lists a doubt.", "r²SCAN+rVV10": 0.32, "HSE06-D3(BJ)": 0.31, "rev-vdW-DF2": 0.32, "RPBE": 0.28}], "agreement": {"margin": 0.03, "all methods but RPBE": {"on_each_member's_sign": {"agree": 2, "disagree": 0}, "on_each_pair's_order": {"agree": 1, "disagree": 0}}, "all methods": {"on_each_member's_sign": {"agree": 2, "disagree": 0}, "on_each_pair's_order": {"agree": 0, "disagree": 0, "too_close_to_tell": 1}}, "HSE06-D3(BJ) against r²SCAN+rVV10": {"on_each_member's_sign": {"agree": 2, "disagree": 0}, "on_each_pair's_order": {"agree": 1, "disagree": 0}, "mean_difference": 0.03, "mean_absolute_difference_as_percent_of_the_mean_size": 10.0, "mean_absolute_difference_in_changes_between_members_as_percent_of_their_mean_size": 50.0}, "rev-vdW-DF2 against r²SCAN+rVV10": {"on_each_member's_sign": {"agree": 2, "disagree": 0}, "on_each_pair's_order": {"agree": 1, "disagree": 0}, "mean_difference": 0.025, "mean_absolute_difference_as_percent_of_the_mean_size": 6.3, "mean_absolute_difference_in_changes_between_members_as_percent_of_their_mean_size": 31.3}, "RPBE against r²SCAN+rVV10": {"on_each_member's_sign": {"agree": 2, "disagree": 0}, "on_each_pair's_order": {"agree": 0, "disagree": 0, "too_close_to_tell": 1}, "mean_difference": -0.125, "mean_absolute_difference_as_percent_of_the_mean_size": 31.2, "mean_absolute_difference_in_changes_between_members_as_percent_of_their_mean_size": 106.3}}}, {"quantity": "the largest rise on the whole way from the reactants to the products, any desorption included, in eV", "methods_and_checks": [{"for": ["at the two atoms of the upper terrace's last dimer (bare Si and bare Si)"], "about": "Plane-wave PAW DFT on slabs in the DFT code, with no zero-point terms. A learned potential proposed the structures, r²SCAN+rVV10 converged them, and any other method is a single point on those. This sort of step missed our check against measurements. Against 3 measured activation energies of hydrides' and HCl's sticking on Si(001) and Ge(001), with zero-point terms added and the lowest of our mechanisms for each, r²SCAN+rVV10 was off by 0.33 eV on average (98% of their mean size), and too low in each. On the same structures the error was 0.26 eV (77%) in HSE06-D3(BJ), 0.21 eV (62%) in rev-vdW-DF2, 0.19 eV (57%) in RPBE. An apparent activation energy of sticking is only a rough measure of the saddle's energy from the gas. RPBE has no dispersion term, so can put a state that dispersion binds, as it does a large adsorbed molecule, far too high. The methods' agreement is therefore also counted without it. A value “on a cluster” is a hybrid's on the slab, corrected to the named method on a cluster that is cut from it, and so isn't independent of that hybrid's."}, {"for": ["at two neighbouring rebonded atoms at a step's foot (bare Si and bare Si)"], "about": "Plane-wave PAW DFT on slabs in the DFT code, with no zero-point terms. A learned potential proposed the structures, r²SCAN+rVV10 converged them, and any other method is a single point on those. This sort of step missed our check against measurements. Against 3 measured activation energies of hydrides' and HCl's sticking on Si(001) and Ge(001), with zero-point terms added and the lowest of our mechanisms for each, r²SCAN+rVV10 was off by 0.33 eV on average (98% of their mean size), and too low in each. On the same structures the error was 0.26 eV (77%) in HSE06-D3(BJ), 0.21 eV (62%) in rev-vdW-DF2, 0.19 eV (57%) in RPBE. An apparent activation energy of sticking is only a rough measure of the saddle's energy from the gas. RPBE has no dispersion term, so can put a state that dispersion binds, as it does a large adsorbed molecule, far too high. The methods' agreement is therefore also counted without it."}], "members": [{"member": "at the two atoms of the upper terrace's last dimer (bare Si and bare Si)", "r²SCAN+rVV10": 0.48, "HSE06-D3(BJ)": 0.55, "rev-vdW-DF2": 0.53, "RPBE": 0.62}, {"member": "at two neighbouring rebonded atoms at a step's foot (bare Si and bare Si)", "note": "Its own record lists a doubt.", "r²SCAN+rVV10": 0.32, "HSE06-D3(BJ)": 0.31, "rev-vdW-DF2": 0.32, "RPBE": 0.51}], "agreement": {"margin": 0.03, "all methods but RPBE": {"on_each_member's_sign": {"agree": 2, "disagree": 0}, "on_each_pair's_order": {"agree": 1, "disagree": 0}}, "all methods": {"on_each_member's_sign": {"agree": 2, "disagree": 0}, "on_each_pair's_order": {"agree": 1, "disagree": 0}}, "HSE06-D3(BJ) against r²SCAN+rVV10": {"on_each_member's_sign": {"agree": 2, "disagree": 0}, "on_each_pair's_order": {"agree": 1, "disagree": 0}, "mean_difference": 0.03, "mean_absolute_difference_as_percent_of_the_mean_size": 10.0, "mean_absolute_difference_in_changes_between_members_as_percent_of_their_mean_size": 50.0}, "rev-vdW-DF2 against r²SCAN+rVV10": {"on_each_member's_sign": {"agree": 2, "disagree": 0}, "on_each_pair's_order": {"agree": 1, "disagree": 0}, "mean_difference": 0.025, "mean_absolute_difference_as_percent_of_the_mean_size": 6.3, "mean_absolute_difference_in_changes_between_members_as_percent_of_their_mean_size": 31.3}, "RPBE against r²SCAN+rVV10": {"on_each_member's_sign": {"agree": 2, "disagree": 0}, "on_each_pair's_order": {"agree": 1, "disagree": 0}, "mean_difference": 0.165, "mean_absolute_difference_as_percent_of_the_mean_size": 41.2, "mean_absolute_difference_in_changes_between_members_as_percent_of_their_mean_size": 31.2}}}, {"quantity": "the saddle's energy from the gas, in eV", "methods_and_checks": [{"for": ["at the two atoms of the upper terrace's last dimer (bare Si and bare Si)"], "about": "Plane-wave PAW DFT on slabs in the DFT code, with no zero-point terms. A learned potential proposed the structures, r²SCAN+rVV10 converged them, and any other method is a single point on those. This sort of step missed our check against measurements. Against 3 measured activation energies of hydrides' and HCl's sticking on Si(001) and Ge(001), with zero-point terms added and the lowest of our mechanisms for each, r²SCAN+rVV10 was off by 0.33 eV on average (98% of their mean size), and too low in each. On the same structures the error was 0.26 eV (77%) in HSE06-D3(BJ), 0.21 eV (62%) in rev-vdW-DF2, 0.19 eV (57%) in RPBE. An apparent activation energy of sticking is only a rough measure of the saddle's energy from the gas. RPBE has no dispersion term, so can put a state that dispersion binds, as it does a large adsorbed molecule, far too high. The methods' agreement is therefore also counted without it. A value “on a cluster” is a hybrid's on the slab, corrected to the named method on a cluster that is cut from it, and so isn't independent of that hybrid's."}, {"for": ["at two neighbouring rebonded atoms at a step's foot (bare Si and bare Si)"], "about": "Plane-wave PAW DFT on slabs in the DFT code, with no zero-point terms. A learned potential proposed the structures, r²SCAN+rVV10 converged them, and any other method is a single point on those. This sort of step missed our check against measurements. Against 3 measured activation energies of hydrides' and HCl's sticking on Si(001) and Ge(001), with zero-point terms added and the lowest of our mechanisms for each, r²SCAN+rVV10 was off by 0.33 eV on average (98% of their mean size), and too low in each. On the same structures the error was 0.26 eV (77%) in HSE06-D3(BJ), 0.21 eV (62%) in rev-vdW-DF2, 0.19 eV (57%) in RPBE. An apparent activation energy of sticking is only a rough measure of the saddle's energy from the gas. RPBE has no dispersion term, so can put a state that dispersion binds, as it does a large adsorbed molecule, far too high. The methods' agreement is therefore also counted without it."}], "members": [{"member": "at the two atoms of the upper terrace's last dimer (bare Si and bare Si)", "r²SCAN+rVV10": 0.03, "CCSD(T) on a cluster": 0.25, "HSE06-D3(BJ)": -0.14, "rev-vdW-DF2": 0.01, "RPBE": 0.62, "ωB97M-V on a cluster": 0.06}, {"member": "at two neighbouring rebonded atoms at a step's foot (bare Si and bare Si)", "note": "Its own record lists a doubt.", "r²SCAN+rVV10": -0.29, "HSE06-D3(BJ)": -0.61, "rev-vdW-DF2": -0.51, "RPBE": 0.51}], "agreement": {"margin": 0.03, "all methods but CCSD(T) on a cluster and RPBE and ωB97M-V on a cluster": {"on_each_member's_sign": {"agree": 1, "disagree": 0, "too_close_to_tell": 1}, "on_each_pair's_order": {"agree": 1, "disagree": 0}}, "all methods": {"on_each_member's_sign": {"agree": 0, "disagree": 2}, "on_each_pair's_order": {"agree": 1, "disagree": 0}}, "HSE06-D3(BJ) against r²SCAN+rVV10": {"on_each_member's_sign": {"agree": 1, "disagree": 0, "too_close_to_tell": 1}, "on_each_pair's_order": {"agree": 1, "disagree": 0}, "mean_difference": -0.245, "mean_absolute_difference_as_percent_of_the_mean_size": 153.1, "mean_absolute_difference_in_changes_between_members_as_percent_of_their_mean_size": 46.9}, "rev-vdW-DF2 against r²SCAN+rVV10": {"on_each_member's_sign": {"agree": 1, "disagree": 0, "too_close_to_tell": 1}, "on_each_pair's_order": {"agree": 1, "disagree": 0}, "mean_difference": -0.12, "mean_absolute_difference_as_percent_of_the_mean_size": 75.0, "mean_absolute_difference_in_changes_between_members_as_percent_of_their_mean_size": 62.5}, "RPBE against r²SCAN+rVV10": {"on_each_member's_sign": {"agree": 0, "disagree": 1, "too_close_to_tell": 1}, "on_each_pair's_order": {"agree": 1, "disagree": 0}, "mean_difference": 0.695, "mean_absolute_difference_as_percent_of_the_mean_size": 434.4, "mean_absolute_difference_in_changes_between_members_as_percent_of_their_mean_size": 65.6}}}, {"quantity": "the adsorption energy, in eV", "methods_and_checks": [{"for": ["at the two atoms of the upper terrace's last dimer (bare Si and bare Si)"], "about": "Plane-wave PAW DFT on slabs in the DFT code, with no zero-point terms. A learned potential proposed the structures, r²SCAN+rVV10 converged them, and any other method is a single point on those. This sort of step missed our check against measurements. Against 3 measured activation energies of hydrides' and HCl's sticking on Si(001) and Ge(001), with zero-point terms added and the lowest of our mechanisms for each, r²SCAN+rVV10 was off by 0.33 eV on average (98% of their mean size), and too low in each. On the same structures the error was 0.26 eV (77%) in HSE06-D3(BJ), 0.21 eV (62%) in rev-vdW-DF2, 0.19 eV (57%) in RPBE. An apparent activation energy of sticking is only a rough measure of the saddle's energy from the gas. RPBE has no dispersion term, so can put a state that dispersion binds, as it does a large adsorbed molecule, far too high. The methods' agreement is therefore also counted without it. A value “on a cluster” is a hybrid's on the slab, corrected to the named method on a cluster that is cut from it, and so isn't independent of that hybrid's."}, {"for": ["at two neighbouring rebonded atoms at a step's foot (bare Si and bare Si)"], "about": "Plane-wave PAW DFT on slabs in the DFT code, with no zero-point terms. A learned potential proposed the structures, r²SCAN+rVV10 converged them, and any other method is a single point on those. This sort of step missed our check against measurements. Against 3 measured activation energies of hydrides' and HCl's sticking on Si(001) and Ge(001), with zero-point terms added and the lowest of our mechanisms for each, r²SCAN+rVV10 was off by 0.33 eV on average (98% of their mean size), and too low in each. On the same structures the error was 0.26 eV (77%) in HSE06-D3(BJ), 0.21 eV (62%) in rev-vdW-DF2, 0.19 eV (57%) in RPBE. An apparent activation energy of sticking is only a rough measure of the saddle's energy from the gas. RPBE has no dispersion term, so can put a state that dispersion binds, as it does a large adsorbed molecule, far too high. The methods' agreement is therefore also counted without it."}], "members": [{"member": "at the two atoms of the upper terrace's last dimer (bare Si and bare Si)", "r²SCAN+rVV10": -0.45, "HSE06-D3(BJ)": -0.7, "rev-vdW-DF2": -0.52, "RPBE": 0.34}, {"member": "at two neighbouring rebonded atoms at a step's foot (bare Si and bare Si)", "note": "Its own record lists a doubt.", "r²SCAN+rVV10": -0.61, "HSE06-D3(BJ)": -0.91, "rev-vdW-DF2": -0.83, "RPBE": 0.23}], "agreement": {"margin": 0.03, "all methods but RPBE": {"on_each_member's_sign": {"agree": 2, "disagree": 0}, "on_each_pair's_order": {"agree": 1, "disagree": 0}}, "all methods": {"on_each_member's_sign": {"agree": 0, "disagree": 2}, "on_each_pair's_order": {"agree": 1, "disagree": 0}}, "HSE06-D3(BJ) against r²SCAN+rVV10": {"on_each_member's_sign": {"agree": 2, "disagree": 0}, "on_each_pair's_order": {"agree": 1, "disagree": 0}, "mean_difference": -0.275, "mean_absolute_difference_as_percent_of_the_mean_size": 51.9, "mean_absolute_difference_in_changes_between_members_as_percent_of_their_mean_size": 31.3}, "rev-vdW-DF2 against r²SCAN+rVV10": {"on_each_member's_sign": {"agree": 2, "disagree": 0}, "on_each_pair's_order": {"agree": 1, "disagree": 0}, "mean_difference": -0.145, "mean_absolute_difference_as_percent_of_the_mean_size": 27.4, "mean_absolute_difference_in_changes_between_members_as_percent_of_their_mean_size": 93.7}, "RPBE against r²SCAN+rVV10": {"on_each_member's_sign": {"agree": 0, "disagree": 2}, "on_each_pair's_order": {"agree": 1, "disagree": 0}, "mean_difference": 0.815, "mean_absolute_difference_as_percent_of_the_mean_size": 153.8, "mean_absolute_difference_in_changes_between_members_as_percent_of_their_mean_size": 31.2}}}, {"quantity": "the reaction energy, in eV", "methods_and_checks": [{"for": ["at the two atoms of the upper terrace's last dimer (bare Si and bare Si)"], "about": "Plane-wave PAW DFT on slabs in the DFT code, with no zero-point terms. A learned potential proposed the structures, r²SCAN+rVV10 converged them, and any other method is a single point on those. This sort of step missed our check against measurements. Against 3 measured activation energies of hydrides' and HCl's sticking on Si(001) and Ge(001), with zero-point terms added and the lowest of our mechanisms for each, r²SCAN+rVV10 was off by 0.33 eV on average (98% of their mean size), and too low in each. On the same structures the error was 0.26 eV (77%) in HSE06-D3(BJ), 0.21 eV (62%) in rev-vdW-DF2, 0.19 eV (57%) in RPBE. An apparent activation energy of sticking is only a rough measure of the saddle's energy from the gas. RPBE has no dispersion term, so can put a state that dispersion binds, as it does a large adsorbed molecule, far too high. The methods' agreement is therefore also counted without it. A value “on a cluster” is a hybrid's on the slab, corrected to the named method on a cluster that is cut from it, and so isn't independent of that hybrid's."}, {"for": ["at two neighbouring rebonded atoms at a step's foot (bare Si and bare Si)"], "about": "Plane-wave PAW DFT on slabs in the DFT code, with no zero-point terms. A learned potential proposed the structures, r²SCAN+rVV10 converged them, and any other method is a single point on those. This sort of step missed our check against measurements. Against 3 measured activation energies of hydrides' and HCl's sticking on Si(001) and Ge(001), with zero-point terms added and the lowest of our mechanisms for each, r²SCAN+rVV10 was off by 0.33 eV on average (98% of their mean size), and too low in each. On the same structures the error was 0.26 eV (77%) in HSE06-D3(BJ), 0.21 eV (62%) in rev-vdW-DF2, 0.19 eV (57%) in RPBE. An apparent activation energy of sticking is only a rough measure of the saddle's energy from the gas. RPBE has no dispersion term, so can put a state that dispersion binds, as it does a large adsorbed molecule, far too high. The methods' agreement is therefore also counted without it."}], "members": [{"member": "at the two atoms of the upper terrace's last dimer (bare Si and bare Si)", "r²SCAN+rVV10": -2.61, "CCSD(T) on a cluster": -2.68, "HSE06-D3(BJ)": -2.86, "rev-vdW-DF2": -2.47, "RPBE": -1.73, "ωB97M-V on a cluster": -2.81}, {"member": "at two neighbouring rebonded atoms at a step's foot (bare Si and bare Si)", "note": "Its own record lists a doubt.", "r²SCAN+rVV10": -2.86, "HSE06-D3(BJ)": -3.15, "rev-vdW-DF2": -2.87, "RPBE": -1.98}], "agreement": {"margin": 0.03, "all methods but CCSD(T) on a cluster and RPBE and ωB97M-V on a cluster": {"on_each_member's_sign": {"agree": 2, "disagree": 0}, "on_each_pair's_order": {"agree": 1, "disagree": 0}}, "all methods": {"on_each_member's_sign": {"agree": 2, "disagree": 0}, "on_each_pair's_order": {"agree": 1, "disagree": 0}}, "HSE06-D3(BJ) against r²SCAN+rVV10": {"on_each_member's_sign": {"agree": 2, "disagree": 0}, "on_each_pair's_order": {"agree": 1, "disagree": 0}, "mean_difference": -0.27, "mean_absolute_difference_as_percent_of_the_mean_size": 9.9, "mean_absolute_difference_in_changes_between_members_as_percent_of_their_mean_size": 16.0}, "rev-vdW-DF2 against r²SCAN+rVV10": {"on_each_member's_sign": {"agree": 2, "disagree": 0}, "on_each_pair's_order": {"agree": 1, "disagree": 0}, "mean_difference": 0.065, "mean_absolute_difference_as_percent_of_the_mean_size": 2.7, "mean_absolute_difference_in_changes_between_members_as_percent_of_their_mean_size": 60.0}, "RPBE against r²SCAN+rVV10": {"on_each_member's_sign": {"agree": 2, "disagree": 0}, "on_each_pair's_order": {"agree": 1, "disagree": 0}, "mean_difference": 0.88, "mean_absolute_difference_as_percent_of_the_mean_size": 32.2, "mean_absolute_difference_in_changes_between_members_as_percent_of_their_mean_size": 0.0}}}]}